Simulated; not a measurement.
{"formula": "TiIrSn", "space_group": "F-43m", "property": "magnetic ordering temperature, exchange couplings and magnons", "method": {"name": "r²SCAN linear response, with a classical Monte Carlo", "program": "The DFT code and UppASD 6.0.2"}, "notes": ["The spins are turned slightly, with all the electrons free to relax, and the energy is mapped on E = −Σ J e·e over pairs of unit vectors, so a positive J favours parallel spins.", "The Curie–Weiss temperature is much rougher than an ordering temperature, and can have the wrong sign where couplings compete.", "A coupling's neighbours are the number of such pairs that an atom of its first site has, on average.", "The values leave out spin–orbit coupling.", "The remaining notes are on the crystal's structure and ground state.", "The crystal lies 59 meV per atom above another structure of this formula, one built by analogy with a form of TiRhSn, in space group Cm.", "r²SCAN can give a metal moments that are too large, or that the real one lacks, and can choose the wrong order."], "caution": "Some of these results are doubtful; see the notes after them.", "values": {"curie_temperature_K": 305, "mean_field_temperature_K": 414, "curie_weiss_temperature_K": 414, "model_keeps_the_order": true, "magnon_bandwidth_meV": 322, "mean_spins_with_what_they_induce_μB": {"Ti": 0.96}, "chief_couplings": [{"pair": "Ti–Ti", "distance_Å": 4.36, "neighbours": 12, "J_meV": 9.0}, {"pair": "Ti–Ti", "distance_Å": 6.17, "neighbours": 6, "J_meV": -0.7}, {"pair": "Ti–Ti", "distance_Å": 7.56, "neighbours": 24, "J_meV": 0.8}, {"pair": "Ti–Ti", "distance_Å": 8.73, "neighbours": 12, "J_meV": -0.5}, {"pair": "Ti–Ti", "distance_Å": 9.76, "neighbours": 24, "J_meV": -0.27}]}, "structure": {"cell": {"a": 6.172}, "sites": [["Ti", "4a", 0, 0, 0], ["Ir", "4c", 0.25, 0.25, 0.25], ["Sn", "4b", 0.5, 0.5, 0.5]], "relaxed_in": "r²SCAN", "starting_structure": "a calculated one from the Materials Project"}, "ground_state": {"method": "r²SCAN", "program": "dft", "energy_above_hull_meV_per_atom": 59, "magnetic_order": "ferromagnetic"}, "notes_on_the_results": {"notes": ["In this calculation it is a metal. The moments on Ir (0.13 μB) and Sn (0.14 μB) count as induced, and not as spins. Induced moments are by Hirshfeld's partitioning.", "All of one atom's couplings add up to: Ti +107 meV. The model fades them out between 12 and 24 Å, and each sum is of the faded ones, though the chief couplings are given whole.", "In the model this order is stable against every small turn, so no spiral, canting or other order lies lower.", "Moments this small change their size as they turn, which the model leaves out, so the temperatures may be wrong by a factor of two or more.", "The magnons are from linear spin-wave theory without anisotropy, and the stiffness D of ħω = Dq² is 282 meV Å². That is an exchange stiffness A of 1.8 pJ/m. But the long waves depend too much on distant couplings for that to be given as a value. The higher magnons would be broadened by the electrons' spin flips. The model holds these small moments at a fixed size, so its magnons may be far off.", "The response is on a k-mesh of 1,331 points, with a smearing of 0.1 eV.", "A metal's distant couplings converge slowly. In our test on 142 metals of up to 16 atoms, by the force theorem, a k-mesh 1.5 times as fine, with the couplings faded out by 36 Å, changed the mean-field temperature by a median 1%. It changed those stiffnesses and magnon speeds that we would give as values by a median 3%, and one in ten by over 14%, and it reversed the order's stability against small turns in 9 of the metals.", "The remaining notes are on the crystal's structure and ground state.", "Spin–orbit coupling takes the ground state's density of states at the Fermi level from 0.86 to 1.04 per eV per atom. So large a change may come from a sharp peak, and is then unreliable."]}, "run_times": {"this_property": ["r²SCAN single point (3 atoms, 6×6×6 k-mesh, spin-polarised, light settings): 5 s on 4 vCPUs (AMD EPYC).", "r²SCAN single point with exchange couplings (3 atoms, 11×11×11 k-mesh, spin-polarised): 5.0 min on 4 vCPUs (Intel Xeon).", "UppASD, classical Heisenberg Monte Carlo temperature scan with the model's ground state and spin waves (1 spin and 479 couplings per cell, supercells of some thousands of spins): 8.0 min on 2 vCPUs (AMD EPYC).", "Together these used 36 vCPU-minutes."]}}